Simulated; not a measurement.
{"formula": "Th2S5", "space_group": "Pbcn", "property": "point defect", "of": {"defect": "S vacancy", "site": ["S", "8d", 0.0978, 0.3986, 0.1506]}, "method": {"name": "DD-RSH-CAM supercell at one k-point, with the atoms held where r²SCAN left them after a search in PBEsol, and corrected for its size", "program": "VASP 6.6.1, with our DFT code for the band gap and the permittivities, and pydefect 0.10.1 for the correction", "known_error": "Seven anion vacancies' levels were 0.2 eV from measured ones on average."}, "notes": ["The remaining notes are on the crystal's structure and ground state.", "The gap in r²SCAN is typically 20 to 30% too narrow, by our tests."], "caution": "Some of these results are doubtful; see the notes after them.", "structure": {"cell": {"a": 7.646, "b": 10.226, "c": 7.686}, "sites": [["Th", "8d", 0.2325, 0.1461, 0.0203], ["S", "4c", 0, 0.7517, 0.25], ["S", "8d", 0.0978, 0.3986, 0.1506], ["S", "8d", 0.1381, 0.1082, 0.389]], "relaxed_in": "r²SCAN", "starting_structure": "a calculated one from the Materials Project"}, "values": {"host_band_gap_eV": 2.8, "stable_charges": [2, 0, -2], "transition_levels": [{"charges": "+2/0", "above_valence_band_eV": 0.39, "below_conduction_band_eV": 2.41}, {"charges": "0/-2", "above_valence_band_eV": 2.53, "below_conduction_band_eV": 0.28}]}, "ground_state": {"method": "r²SCAN", "program": "our DFT code", "energy_above_hull_meV_per_atom": 0, "magnetic_order": "none"}, "notes_on_the_results": {"notes": ["Charges from +2 to −2 were calculated, in a supercell of 56 atoms whose images lie 10.8 Å apart. There, at one mean-value k-point, away from Γ, VASP relaxed eleven defect structures with PBEsol, and then, with r²SCAN, the best at each charge that the defect held. A relaxation stops, often at its first step in the second functional, once it is predicted to gain under 4 meV more in the first or 8 meV in the second, and that gain is counted. One that runs out of steps may have up to 50 meV left. The size correction (after Kumagai and Oba) uses a static permittivity of 18 to 33 by axis. Of three sites it is on the one that is lowest at a charge of 0, by 0.47 and 2.96 eV in PBEsol. Its other charges were started only there, and on another site its levels may differ.", "VASP then ran DD-RSH-CAM on five of the defect's structures and on the perfect cell, with the atoms held. Those are the states that were stable in r²SCAN or might become so, and the hybrid hasn't tested any other charge. The valence-band top is the perfect cell's highest level, moved by r²SCAN's step from its k-point to the true top, and the gap of 2.8 eV is DD-RSH-CAM's by our DFT code. These values leave out spin–orbit coupling, which widens the ground state's gap by 0.02 eV. DD-RSH-CAM's share of exact exchange falls from 100% at short range to 10% at long range, which is the inverse of the crystal's electronic permittivity, and is half way between at 0.4 Å. Where a band edge is made of f levels, DD-RSH-CAM's gap can be far too wide. In our tests of CeO₂ and ThO₂, whose f shells are empty, it is 5.0 and 7.3 eV, where HSE06 gives 3.6 and 6.1.", "As the Fermi level rises through the gap, the defect's charge goes from +2 to 0, then −2. (+2/0) lies 0.39 eV above the valence-band top and 2.41 eV below the conduction-band bottom. It takes more than one electron at once (negative U), and there the charge +1 lies 0.30 eV higher. (0/−2) lies 2.53 eV above the valence-band top and 0.28 eV below the conduction-band bottom. It takes more than one electron at once (negative U), and there the charge −1 lies 0.14 eV higher.", "Counting from the valence-band top, the study from r²SCAN's energies, in HSE06's gap of 2.7 eV, has (+2/0) at 0.30 eV; (0/−2) at 2.33 eV. That puts (+2/0) 2.43 eV and (0/−2) 0.40 eV below HSE06's conduction-band bottom. Not all of that study's levels are settled.", "At a charge of 0, its nearest S (at first 2.14 Å away) moves about 0.5 Å inwards. At a charge of −2, its nearest S (at first 2.14 Å away) moves about 0.45 Å inwards. At a charge of +2, its nearest S (at first 2.14 Å away) moves by under 0.05 Å on average, and two S have formed a bond of 2.14 Å.", "Much of the conduction-band bottom lies on Th, whose 5f levels r²SCAN misplaces, so the defect's levels are less sure than usual. That near the conduction-band bottom, and at so high a charge, (0/−2) may not lie in the gap at all, given the error of the correction for the cell's size."]}, "run_times": {"this_property": ["Our DFT code, r²SCAN DFPT permittivity and Born charges with their ground state (28 atoms, 36 k-points, 100-point k-mesh for the density and further k-points of its own for the field's response): 2.6 min on 16 vCPUs (AMD EPYC).", "Our DFT code, RPA@r²SCAN dielectric matrix at one q-point with its ground state (28 atoms, 1 k-point, 2,507 empty bands, 100 eV screening cutoff): 94 s on 16 vCPUs (Intel Xeon).", "Our DFT code, DD-RSH-CAM single point (28 atoms, 3×3×3 k-mesh): 2.5 min on 32 vCPUs (Intel Xeon).", "Our DFT code, DD-RSH-CAM's screened stand-in single point with band energies (28 atoms, 3×3×3 k-mesh, bands at 5 k-points): 5.2 min on 32 vCPUs (Intel Xeon).", "Our DFT code, r²SCAN single point (28 atoms, 3×3×3 k-mesh): 25 s on 4 vCPUs (Intel Xeon).", "Our DFT code, HSE06 single point with band energies (28 atoms, 3×3×3 k-mesh, bands at 5 k-points): 3.5 min on 32 vCPUs (AMD EPYC).", "Our DFT code, r²SCAN single point with band energies (28 atoms, 32 k-points, bands at 4 k-points): 40 s on 4 vCPUs (Intel Xeon).", "Our DFT code, r²SCAN DFPT Γ-point phonons, permittivity and Born charges with their ground state (28 atoms, 36 k-points, 100-point k-mesh for the density and further k-points of its own for the field's response): 7.6 min on 16 vCPUs (Intel Xeon).", "pydefect, finite-size charge corrections, 16 runs: 1 to 4 s each on 4 vCPUs, summing to 31 s.", "Its runs, timed or not, include those on the perfect crystal, and the semilocal search for the defect's structures."]}}